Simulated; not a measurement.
{"formula": "SrPd4SnP2", "space_group": "P4/mmm", "property": "plasma frequency and Fermi velocity", "method": {"name": "r²SCAN", "program": "Our DFT code and BoltzTraP2 26.3.1", "known_error": "In our tests on 28 metals, its plasma frequencies missed the measured ones by 13% in the median and were mostly too high, most of all in the magnets Fe and FeSn, at 1.7 and 2.6 times the measured."}, "notes": ["BoltzTraP2 interpolated the bands from 324 irreducible k-points. The sums over the Fermi surface are at 300 K, without spin–orbit coupling. The plasma frequency is Drude's, unscreened. All electrons are taken to have one mean free path λ, which isn't calculated. Correlations that make electrons heavier are left out."], "values": {"plasma_frequency_eV": 4.72, "rms_fermi_velocity_1e5_m_per_s": 6.26, "resistivity_times_mean_free_path_1e-16_ohm_m2": 14.1, "lowest_plasma_frequency_eV": 3.99, "highest_plasma_frequency_eV": 5.05, "resistivity_times_mean_free_path_along_best_axis_1e-16_ohm_m2": 12.3, "resistivity_times_mean_free_path_along_worst_axis_1e-16_ohm_m2": 19.9}, "structure": {"cell": {"a": 4.292, "c": 7.932}, "sites": [["Sr", "1a", 0, 0, 0], ["Pd", "4i", 0, 0.5, 0.2963], ["Sn", "1b", 0, 0, 0.5], ["P", "2h", 0.5, 0.5, 0.1435]], "relaxed_in": "r²SCAN", "starting_structure": "a calculated one from the Alexandria database"}, "ground_state": {"method": "r²SCAN", "program": "our DFT code", "energy_above_hull_meV_per_atom": 49, "magnetic_order": "none"}, "repeats": [{"of": "a sum over the Fermi surface", "report": ["Fermi surface at 300 K, on the structure that our DFT code relaxed, by BoltzTraP2 on VASP's bands in r²SCAN without spin–orbit coupling.", "The plasma frequency is 5.05 eV in the ab plane and 3.98 along c, with a root mean square of 4.72. The root-mean-square velocity is 6.25 × 10⁵ m/s. On its own k-mesh and at 300 K, this sum has 0.40 states per eV and atom at the Fermi level.", "With one mean free path for all electrons, the resistivity times that path is 12.3 × 10⁻¹⁶ Ω m² in the ab plane and 19.9 along c, with a harmonic mean of 14.1.", "Each run chooses its own uniform k-mesh, which here has 3,600 points, so part of any difference from another run may be the mesh's."], "run_times": {"this_calculation": ["BoltzTraP2, band interpolation and Boltzmann transport, 3 runs (8 atoms, 5 bands): from 5 s (60 irreducible k-points) to 7 s (324 irreducible k-points) on 4 vCPUs (AMD EPYC), summing to 18 s."]}}], "notes_on_the_results": {"notes": ["The plasma frequency is 5.05 eV in the ab plane and 3.99 along c, with a root mean square of 4.72. On their own k-mesh, these sums have 0.40 states per eV and atom at the Fermi level.", "The resistivity times λ is 12.3 × 10⁻¹⁶ Ω m² in the ab plane and 19.9 along c, with a harmonic mean of 14.1."]}, "run_times": {"this_property": ["Our DFT code, r²SCAN single point with band energies, 2 runs (8 atoms, 294 k-points): 16 s (bands at 60 k-points) and 19 s (bands at 147 k-points) on 4 vCPUs (AMD EPYC).", "Our DFT code, r²SCAN single point with band energies, 3 runs (8 atoms, 294 k-points): from 8 s (bands at 324 k-points) to 13 s (bands at 320 k-points) on 16 vCPUs (AMD EPYC), summing to 32 s.", "BoltzTraP2, band interpolation and Boltzmann transport, 3 runs (8 atoms, 5 bands): from 5 s (60 irreducible k-points) to 6 s (324 irreducible k-points) on 4 vCPUs (AMD EPYC), summing to 16 s.", "Together these used 12 vCPU-minutes."]}}